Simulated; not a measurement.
{"defect": "a vacancy of O", "passivant": "2 N in place of 2 O beside it", "place": "2.0 Å into the amorphous HfO₂ from interface 1, monolayer WSe₂ under amorphous HfO₂", "stack": "amorphous HfO₂ on monolayer WSe₂", "series": ["the passivants of one O vacancy (at O132, a vacancy of O) in a stack of amorphous HfO₂ on monolayer WSe₂, by the passivant"], "model": "The clean cell has 210 atoms and is 13.2 × 11.4 Å in the plane. It repeats 6 Å of monolayer WSe₂ and 14 Å of amorphous HfO₂, with no vacuum. The periodic stack alternates unstrained monolayer WSe₂ with amorphous HfO₂, whose outermost O atoms are 12 Å apart, across van der Waals gaps. Two Se atoms have weak bonds, of 3.2 and 3.3 Å, to exposed Hf. The oxide's faces have 2.7 hydroxyl groups per nm². The oxide was melted and quenched alone, between flat walls, on the learned potential NEP89, and then annealed on the learned potential PET-MAD, while a restraint kept the film from polarising along the normal. This one was chosen from 8 that r²SCAN+rVV10 relaxed, by their energies, gaps, built-in fields and odd coordinations. r²SCAN+rVV10 aged it by keeping whichever of 126 local disturbances lowered it, and relaxed its atoms and its period. It is one model of many possible local structures.", "method": "Plane-wave PAW DFT in our DFT code, with waves that fade out about a cutoff of 510 eV and end at 561, the one k-point (¼, ¼, ¼) and 0.01 eV of Gaussian smearing. The meta-GGA r²SCAN and the screened hybrid HSE06 each relaxed all the atoms, at a fixed lattice. In this stack r²SCAN has rVV10 and HSE06 has D3(BJ), and the others have no dispersion. In the model that corrects for periodic images, the sheet has its bulk crystal's permittivities over one layer's spacing, and a further 0.6 Å of vacuum, with smoothed edges, parts it from the insulator on each side. That width was fitted to the far atoms' potentials in 58 charged states of such stacks with glasses, and in five with h-BN. The learned potential PET-MAD, which knows no charge, relaxed 36 starts of the bare defect and 102 with the passivant, and proposed their forms. Rough neutral single points, and then the relaxed states' orbitals, suggested which charges could be stable with the Fermi level between about -1.6 and 3.2 eV on HSE06's scale below. No charge past ±4 was tried, nor past ±2 in a cell that differs from the clean one only by an O atom or an added H. r²SCAN relaxed the likeliest forms, and any that were built by rule, with the charge +2, +1 or 0 when bare and +2, +1 or 0 with the passivant. In each charge that the bare defect or the passivated one held, it also relaxed any new form among the lowest two that another learned potential found from those forms and 32 or more distortions. For the bare and the passivated defect that search had two rounds, whose starts and forms are counted together, repeats included. The second had more and other distortions, and handed up to twice as many forms to r²SCAN. HSE06 relaxed the lowest of them, and further starts. Each charge's lowest state was then solved again with a free spin and a search for lower electronic states. A charge counts only if it stays at the defect, and its periodic images are removed by this study's own solution of Komsa and Pasquarello's model for layered dielectrics. The single points are only of the charges that HSE06 holds. So small a cell can't show a shallow level. A layer's band edges are calculated apart, in the same functional on a k-mesh, and lined up by the potential at its inner atoms. They are the bulk material's, and lack a thin layer's confinement, though a monolayer's are those of the lone sheet. A crystal's have r²SCAN's shift from spin–orbit coupling, which nothing else has, and a glass's lie in the tails of its bands. No energy has vibrations or temperature.", "known_errors": "Against 10 measured activation energies of H₂'s reaction with dangling bonds and of the H's loss, with zero-point terms, HSE06 was 0.35 eV off on average (16% of their size). That missed our marks, but beat predicting no change between like cases. The others' mean misses were: HISS 0.36 eV (17%), r²SCAN 0.39 eV (18%). At the Si and Ge of a channel, its barriers counted from H₂ in the gas were on average 0.33 eV too low (21%), and its energies to free an H atom 0.48 eV too high (18%). Some of the measured barriers count from H₂ dissolved in the oxide, which could move that first error by 0.1 eV (6%) either way. Those are all in Si, SiGe, SiC or SiO₂, and no other material's, passivant's or step's energy was checked. r²SCAN's anharmonic X–H stretches were on average 2.6% from 12 measured ones, some of them on free surfaces. That failed our check, as it did no better between like cases than predicting no change. Against 10 measured levels of dangling bonds at Si and SiC under SiO₂, HSE06 was 0.58 eV off on average (28% of the gap). That failed our check, as it did no better between like cases than predicting no change. On Si its +1/0 levels were on average 0.31 eV too low (28%), and its 0/−1 levels 0.13 eV too high (12%). On SiC those of a C adatom over a second-layer C, which may not be the measured centre, were 2.01 eV too high (62%). Against 46 measured levels of main-group defects in bulk crystals, placed in the middle of such stacks' channels, HSE06 gave a value for 43, and was 0.13 eV off on average (7% of the gap). That missed our marks, but beat predicting no change between like cases. Against 24 measured levels of transition metals placed likewise, HSE06 was 0.18 eV off on average (13% of the gap). That passed our check. Against 9 measured levels in insulators, which are less surely assigned, HSE06 gave a value for 7, and was 0.54 eV off on average (8% of the insulator's calculated gap), mostly too low. That missed our marks, but beat predicting no change between like cases. Against 36 measured valence offsets at insulators, HSE06 was 0.73 eV off on average (36% of their size), mostly too low. That missed our marks, but beat predicting no change between like cases. HSE06's isotropic hyperfine couplings were a median of 22% from 9 measured ones. That missed our marks, but beat predicting no change between like cases. A 4×4 k-mesh moved r²SCAN's formation energies of seven defects by up to 0.03 eV (about 1%) in a stack on Si that is 12 Å wide, and a Si vacancy's by 0.18 eV (about 5%) in one of 11 Å. The search for forms had one round unless the method says two, and it can miss a lower one, above all in a glass. After one round, a harder search put some charge over 0.1 eV lower in r²SCAN in 18 of 70 random defects, by 0.55 eV on average (19% of those formation energies) and up to 1.3. After two, a third round did so in 8 of 50 others, by 0.47 eV on average (23% of those formation energies) and up to 1.0. A state with fewer than two unpaired electrons had our DFT code's light search for lower electronic states, and its standard one lowered none of 180 such states. In 139 defects, VASP's r²SCAN levels on the same structures differed by 0.02 eV on average (0.8% of the first layer's HSE06 gap). In 73 cases drawn at random, a wider search from another seed found a passivated form over 0.1 eV lower in r²SCAN for 21, by up to 3.44 eV (74% of its binding energy). In 69 cases, VASP's r²SCAN binding energy on the same structures differed by 0.03 eV on average (0.5%).", "notes": ["Where a charge has rebonded, that goes into its binding and reaction energies too.", "Bare: In HSE06's charge +2 a neighbouring O has moved into the vacant site and left its own, which makes another defect. So a level between such a charge and another joins two different defects.", "Bare: In HSE06 these atoms have left their sites in the clean stack, by up to 1.5 Å: in charge +2, O162. The energies and levels of such a charge include that rearrangement.", "Bare: No vacancy was annealed. An ionic glass can close up around an ionised one, so charge +2 may reach lower forms, which would raise its levels. In two bulk cells of amorphous IGZO, anneals gained 0.5 to 0.9 eV, though much of that may have been the glass's own ageing.", "Bare: The defect may have further levels in its own layer's wider gap, since a charge whose orbital lies in the bands of monolayer WSe₂ can't be kept on it here.", "Bare: At a level outside the gap of monolayer WSe₂, one of the two charges would in time give its carrier to those bands. It stays at the defect here, since this thin cell's gap is wider or its own atoms hold it.", "With the passivant: In HSE06's charge +1 every held start rebonded, so that the defect left the site at which it was made, or spread into the glass. A level to a charge that stayed includes that rearrangement, which needn't be undone when the carrier returns.", "With the passivant: In r²SCAN charge 0 lies 0.55 eV lower, by its relaxation alone, once the defect has moved to a site nearby, which isn't counted here.", "With the passivant: In HSE06's charge 0 a neighbouring N has moved into the vacant site and left its own, which makes another defect. So a level between such a charge and another joins two different defects.", "With the passivant: In HSE06 these atoms have left their sites in the clean stack, by up to 2.0 Å: in charge 0, N212. The energies and levels of such a charge include that rearrangement.", "With the passivant: The defect may have further levels in its own layer's wider gap, since a charge whose orbital lies in the bands of monolayer WSe₂ can't be kept on it here."], "conventions": "Edges, levels and orbitals count from each functional's own valence edge of monolayer WSe₂, where that layer comes nearest to the bare defect. A built-in field makes that edge vary with depth, which moves any energy that changes the charge. A binding energy is what it takes to remove the passivant, and a reaction energy is negative where passivation gives energy off. An energy at an edge or at mid-gap has the Fermi level there in monolayer WSe₂, and each defect in its lowest held charge. Atoms keep their numbers in the clean stack, added ones follow those, and z runs across the layers. Each near atom is at its periodic image nearest the defect, so a bond may cross the cell's edge. An IAO charge is an atom's charge in our DFT code's intrinsic atomic orbitals.", "band_edges_eV": {"HSE06": {"monolayer WSe₂": {"valence": 0.0, "conduction": 1.75}, "amorphous HfO₂": {"valence": -2.36, "conduction": 3.2}}, "HISS": {"monolayer WSe₂": {"valence": 0.0, "conduction": 1.82}, "amorphous HfO₂": {"valence": -2.89, "conduction": 3.46}}, "TASK": {"monolayer WSe₂": {"valence": 0.0, "conduction": 1.49}, "amorphous HfO₂": {"valence": -1.87, "conduction": 3.45}}, "r²SCAN": {"monolayer WSe₂": {"valence": 0.0, "conduction": 1.41}, "amorphous HfO₂": {"valence": -1.81, "conduction": 2.61}}}, "reaction_energy_at_mid-gap_eV": {"exchanging atoms with N₂ molecules and O₂ molecules": {"HSE06": 7.35, "HISS": 7.78, "r²SCAN": 7.17}}, "effect on the gap of monolayer WSe₂": {"bare, it has the charge +2 across the gap, as a fixed charge or an ionised donor; with the passivant, it has a deep level in the gap, with a charge that has rebonded": ["HSE06", "HISS", "TASK"], "bare, it has the charge +2 across the gap, as a fixed charge or an ionised donor; with the passivant, it is neutral across the gap": ["r²SCAN"]}, "lowest_held_charges_as_the_Fermi_level_rises_through_that_gap": {"bare": {"HSE06": ["+2"], "HISS": ["+2"], "TASK": ["+2"], "r²SCAN": ["+2"]}, "passivated": {"HSE06": ["+1", "0"], "HISS": ["+1", "0"], "TASK": ["+1", "0"], "r²SCAN": ["0"]}}, "charge_transition_levels_eV": {"bare": {"+2/0": {"HSE06": 1.84, "HISS": 1.94, "TASK": 2.02, "r²SCAN": 1.52}, "+1/0, which are never the lowest together in HSE06": {"HSE06": 1.61, "HISS": 1.72, "TASK": 1.75, "r²SCAN": 1.39}}, "passivated": {"+1/0": {"HSE06": 0.93, "HISS": 1.08, "TASK": 0.88}}}, "agreement_of_the_functionals": {"all_give_the_reaction_with_the_elements_one_sign": true}, "bare_at_mid-gap_in_HSE06": [{"charge": "+2", "net_spin_moment_mu_B": 0, "atoms": [{"atom": "Hf94", "bonds_angstrom": {"O185": 1.943, "O150": 1.953, "O136": 1.978, "O128": 2.02, "Se7": 3.169}, "iao_charge": 1.5, "iao_charge_in_the_clean_stack": 1.53}, {"atom": "Hf73", "bonds_angstrom": {"O185": 1.991, "O193": 2.036, "O197": 2.049, "O173": 2.064, "O157": 2.073, "O162": 2.434}, "iao_charge": 1.52, "iao_charge_in_the_clean_stack": 1.49}, {"atom": "Hf87", "bonds_angstrom": {"O107": 1.928, "O110": 2.066, "O176": 2.104, "O161": 2.182, "O197": 2.205, "O157": 2.263}, "iao_charge": 1.54, "iao_charge_in_the_clean_stack": 1.54}, {"atom": "Hf51", "bonds_angstrom": {"O195": 1.921, "O174": 2.068, "O189": 2.076, "O106": 2.121, "O140": 2.278, "O139": 2.336, "O126": 2.511}, "iao_charge": 1.57, "iao_charge_in_the_clean_stack": 1.57}, {"atom": "O122", "bonds_angstrom": {"Hf68": 1.944, "Hf86": 1.951}, "bond_angles_degrees": [111.3], "iao_charge": -0.72, "iao_charge_in_the_clean_stack": -0.77}, {"atom": "Hf62", "bonds_angstrom": {"O112": 1.979, "O166": 1.983, "O183": 2.052, "O138": 2.085, "O199": 2.152}, "iao_charge": 1.62, "iao_charge_in_the_clean_stack": 1.61}, {"atom": "O178", "bonds_angstrom": {"Hf67": 2.109, "Hf95": 2.156, "Hf65": 2.177}, "bond_angles_degrees": [93.1, 93.5, 136.5], "iao_charge": -0.82, "iao_charge_in_the_clean_stack": -0.86}, {"atom": "Hf64", "bonds_angstrom": {"O162": 1.99, "O188": 2.115, "O141": 2.121, "O159": 2.18, "O193": 2.182, "O194": 2.27}, "iao_charge": 1.65, "iao_charge_in_the_clean_stack": 1.61}], "distances_across_the_defect_angstrom": {"Hf73–Hf87": 3.23, "Hf94–Hf73": 3.52, "Hf94–Hf87": 4.57}, "new_bonds_angstrom": {"Hf64–O194": 2.27, "Hf72–O199": 2.59, "Hf73–O162": 2.43, "Hf91–O163": 2.54}, "broken_bonds_angstrom": {"Hf51–O122": 3.51, "Hf62–O178": 3.16, "Hf64–O101": 2.84, "Hf64–O109": 2.98, "Hf65–O183": 2.93, "Hf68–O185": 4.14, "Hf80–O194": 3.69, "Hf86–O162": 3.92}, "largest_move_of_a_host_atom_angstrom": {"within 5 Å": 1.83, "beyond": 0.98}, "included_correction_for_periodic_images_eV": 0.18}], "passivated_in_HSE06": [{"charge": "+1", "net_spin_moment_mu_B": 1, "atoms": [{"atom": "N211", "bonds_angstrom": {"Hf73": 2.013, "Hf68": 2.127, "Hf94": 2.24}, "bond_angles_degrees": [99.9, 106.1, 151.1], "iao_charge": -0.71}, {"atom": "N212", "bonds_angstrom": {"Hf87": 2.061, "Hf94": 2.091, "Hf73": 2.142}, "bond_angles_degrees": [90.2, 100.7, 139.0], "iao_charge": -0.88}, {"atom": "Hf94", "bonds_angstrom": {"O150": 1.988, "O136": 2.022, "N212": 2.091, "O128": 2.111, "N211": 2.24}, "iao_charge": 1.45, "iao_charge_in_the_clean_stack": 1.53}, {"atom": "Hf73", "bonds_angstrom": {"N211": 2.013, "O193": 2.078, "O157": 2.095, "O173": 2.113, "N212": 2.142, "O197": 2.277}, "iao_charge": 1.37, "iao_charge_in_the_clean_stack": 1.49}, {"atom": "Hf87", "bonds_angstrom": {"O107": 1.926, "O161": 2.053, "N212": 2.061, "O197": 2.123, "O157": 2.491, "O110": 2.495}, "iao_charge": 1.47, "iao_charge_in_the_clean_stack": 1.54}, {"atom": "Hf51", "bonds_angstrom": {"O195": 1.919, "O106": 2.101, "O174": 2.143, "O189": 2.183, "O140": 2.285, "O126": 2.324, "O139": 2.418}, "iao_charge": 1.59, "iao_charge_in_the_clean_stack": 1.57}, {"atom": "O122", "bonds_angstrom": {"Hf68": 1.958, "Hf86": 1.988}, "bond_angles_degrees": [101.6], "iao_charge": -0.73, "iao_charge_in_the_clean_stack": -0.77}, {"atom": "Hf53", "bonds_angstrom": {"O133": 2.0, "O120": 2.062, "O167": 2.078, "O134": 2.113, "O110": 2.138, "O142": 2.165}, "iao_charge": 1.53, "iao_charge_in_the_clean_stack": 1.57}], "distances_across_the_defect_angstrom": {"Hf73–Hf87": 2.98, "Hf94–Hf73": 3.26, "Hf94–Hf87": 3.89}, "new_bonds_angstrom": {"Hf49–O130": 2.45, "Hf58–O161": 2.12, "Hf68–N211": 2.13, "Hf72–O199": 2.31, "Hf73–N211": 2.01, "Hf73–N212": 2.14, "Hf87–N212": 2.06, "Hf91–O163": 2.3, "Hf94–N211": 2.24, "Hf94–N212": 2.09, "Hf96–O110": 2.25}, "broken_bonds_angstrom": {"Hf51–O122": 3.02, "Hf53–O161": 4.71, "Hf54–O148": 2.93, "Hf55–O161": 4.11, "Hf62–O178": 3.17, "Hf72–O110": 4.04, "Hf80–O163": 2.88}, "largest_move_of_a_host_atom_angstrom": {"within 5 Å": 2.6, "beyond": 0.52}, "hirshfeld_spins": {"N211": 0.6, "N212": 0.18}, "hyperfine_couplings_MHz": [{"atom": "N211", "isotope": "N-14", "isotropic": 15.2, "principal_values": [-16.7, -15.1, 77.4]}, {"atom": "Hf87", "isotope": "Hf-177", "isotropic": 45.6, "principal_values": [42.8, 42.8, 51.3]}, {"atom": "N212", "isotope": "N-14", "isotropic": 13.7, "principal_values": [3.5, 4.3, 33.2]}, {"atom": "Hf73", "isotope": "Hf-177", "isotropic": -13.1, "principal_values": [-15.0, -13.6, -10.7]}], "localised_orbitals": [{"eV": -2.46, "spin": "up", "filling": 1.0, "share_on_the_near_atoms": 0.54, "largest_shares": {"N211": 0.2, "N212": 0.1, "O128": 0.06, "O119": 0.05}}, {"eV": -2.24, "spin": "down", "filling": 1.0, "share_on_the_near_atoms": 0.35, "largest_shares": {"N211": 0.11, "N212": 0.07, "O150": 0.04, "O190": 0.03}}, {"eV": -2.19, "spin": "up", "filling": 1.0, "share_on_the_near_atoms": 0.36, "largest_shares": {"N212": 0.16, "N211": 0.09, "O190": 0.07, "Se33": 0.04}}, {"eV": -2.05, "spin": "down", "filling": 1.0, "share_on_the_near_atoms": 0.36, "largest_shares": {"N211": 0.13, "N212": 0.07, "Se34": 0.03, "Se33": 0.02}}, {"eV": 0.3, "spin": "down", "filling": 0.0, "share_on_the_near_atoms": 0.96, "largest_shares": {"N211": 0.53, "N212": 0.16}}], "included_correction_for_periodic_images_eV": -0.01, "near_atoms_angstrom": {"N212": [0.63, 0.14, -0.4], "Hf94": [-1.39, 0.64, -0.58], "Hf73": [0.54, -1.29, 1.19], "N211": [-1.33, -1.35, 0.44], "Hf87": [2.36, 0.93, 0.4], "O157": [0.94, 0.39, 2.37], "O136": [-1.54, 1.88, 1.01], "O161": [1.44, 2.71, 0.87], "Hf58": [-0.05, 2.23, 2.3], "O197": [2.79, -0.97, 1.24], "O150": [-1.88, 2.36, -1.44], "O128": [-3.35, -0.14, -0.54], "O173": [-0.27, -2.05, 2.99], "O193": [0.86, -3.35, 1.16], "O152": [-1.05, 0.92, 3.68], "Hf68": [-3.33, -2.06, 0.49], "O107": [3.72, 1.35, -0.89], "Se18": [1.3, -0.42, -3.9], "O113": [-3.1, -1.78, 2.63], "O162": [-2.34, -4.05, 0.67], "O151": [1.6, 3.18, 3.41], "O110": [4.07, 2.28, 1.62], "O122": [-4.19, -3.22, -0.83], "O142": [3.94, 0.34, 3.74], "O126": [-5.32, -1.16, 0.9], "O174": [4.49, -3.91, 0.15], "O195": [5.84, -1.68, -0.99], "O189": [5.66, -1.58], "O140": [-5.02, -3.46, 1.63], "Hf53": [5.44, 1.8, 3.18], "Hf86": [-4.35, -4.93, 0.17], "O134": [-6.49, 1.9, 1.49], "Hf51": [6.31, -2.82, 0.48], "O133": [4.56, 2.73, 4.72], "O139": [5.76, -4.27, 2.34], "O120": [-6.56, 0.33, 4.0], "O106": [-6.33, -4.71, -0.26], "O167": [-6.39, 3.29, 3.69]}}, {"charge": "0", "net_spin_moment_mu_B": 0, "atoms": [{"atom": "N211", "bonds_angstrom": {"Hf73": 1.99, "Hf68": 2.059, "Hf94": 2.134}, "bond_angles_degrees": [103.1, 106.1, 130.5], "iao_charge": -0.92}, {"atom": "N212", "bonds_angstrom": {"Hf87": 2.114, "Hf94": 2.12, "Hf58": 2.216, "Hf73": 2.378}, "bond_angles_degrees": [88.9, 91.5, 91.6, 94.4, 104.5, 161.1], "iao_charge": -0.99}, {"atom": "Hf94", "bonds_angstrom": {"O150": 2.005, "O136": 2.018, "N212": 2.12, "N211": 2.134, "O128": 2.149}, "iao_charge": 1.4, "iao_charge_in_the_clean_stack": 1.53}, {"atom": "Hf73", "bonds_angstrom": {"N211": 1.99, "O193": 2.039, "O173": 2.093, "O157": 2.125, "O197": 2.17, "N212": 2.378}, "iao_charge": 1.35, "iao_charge_in_the_clean_stack": 1.49}, {"atom": "Hf87", "bonds_angstrom": {"O107": 1.908, "O161": 2.062, "O110": 2.087, "N212": 2.114, "O197": 2.169, "O157": 2.754}, "iao_charge": 1.42, "iao_charge_in_the_clean_stack": 1.54}, {"atom": "Hf53", "bonds_angstrom": {"O120": 1.967, "O133": 2.026, "O110": 2.113, "O134": 2.119, "O167": 2.172, "O142": 2.228}, "iao_charge": 1.56, "iao_charge_in_the_clean_stack": 1.57}, {"atom": "O161", "bonds_angstrom": {"Hf96": 1.987, "Hf87": 2.062, "Hf55": 2.341}, "bond_angles_degrees": [86.6, 134.5, 138.8], "iao_charge": -0.8, "iao_charge_in_the_clean_stack": -0.81}, {"atom": "Hf58", "bonds_angstrom": {"O152": 2.024, "O136": 2.039, "O151": 2.071, "O157": 2.141, "N212": 2.216, "O145": 2.288}, "iao_charge": 1.46, "iao_charge_in_the_clean_stack": 1.53}], "distances_across_the_defect_angstrom": {"Hf73–Hf87": 3.15, "Hf94–Hf73": 3.23, "Hf94–Hf87": 4.18}, "new_bonds_angstrom": {"Hf58–N212": 2.22, "Hf68–N211": 2.06, "Hf73–N211": 1.99, "Hf73–N212": 2.38, "Hf87–N212": 2.11, "Hf94–N211": 2.13, "Hf94–N212": 2.12}, "broken_bonds_angstrom": {"Hf53–O161": 3.43, "Hf58–O101": 2.98}, "largest_move_of_a_host_atom_angstrom": {"within 5 Å": 0.97, "beyond": 0.29}, "localised_orbitals": [{"eV": -2.14, "spin": "both", "filling": 1.0, "share_on_the_near_atoms": 0.5, "largest_shares": {"N211": 0.14, "N212": 0.14, "Hf73": 0.03, "O157": 0.03}}, {"eV": -2.01, "spin": "both", "filling": 1.0, "share_on_the_near_atoms": 0.54, "largest_shares": {"N211": 0.16, "N212": 0.15, "O107": 0.04, "O128": 0.03}}, {"eV": -1.88, "spin": "both", "filling": 1.0, "share_on_the_near_atoms": 0.6, "largest_shares": {"N211": 0.3, "N212": 0.12}}, {"eV": -1.43, "spin": "both", "filling": 1.0, "share_on_the_near_atoms": 0.62, "largest_shares": {"N211": 0.27, "N212": 0.13, "O150": 0.05, "O157": 0.04}}], "included_correction_for_periodic_images_eV": 0.0}], "higher_forms_with_the_passivant": {"charge 0": {"r²SCAN": [{"eV_higher": 0.56, "net_spin_moment_mu_B": 0, "new_bonds_angstrom": {"Hf58–N212": 2.06, "Hf68–N211": 2.22, "Hf73–N211": 2.0, "Hf87–N212": 2.1, "Hf96–N212": 2.06}}]}}, "charges_tried_and_not_held_with_the_passivant": {"HSE06": {"+2": "a hole lay in the stack's own filled states, wholly or in part"}, "r²SCAN": {"+2": "a hole lay in the stack's own filled states, wholly or in part", "+1": "a hole lay in the stack's own filled states, wholly or in part"}}, "run_times": ["r²SCAN relaxation in our DFT code, 11 runs (209 to 210 atoms): 117 to 1,653 s each on 16 vCPUs (AMD EPYC, AMD EPYC 9755, Intel Xeon).", "search of the defect's forms with the learned potential PET-MAD, 4 runs (209 atoms): 155 to 867 s each on 16 vCPUs (AMD EPYC, Intel Xeon).", "r²SCAN single point with a search for lower states in our DFT code, 4 runs (209 to 210 atoms): 329 to 674 s each on 32 vCPUs (AMD EPYC, Intel Xeon).", "r²SCAN rough single points on the proposed forms in our DFT code, 6 runs (209 atoms): 171 to 345 s each on 16 vCPUs (Intel Xeon, Intel Xeon 6975P-C).", "relaxations with a learned potential, and not DFT, 8 runs (209 atoms): 3 to 19 s each on one shared H100.", "r²SCAN relaxation in our DFT code, 12 runs (209 to 210 atoms): 17 to 34 s each on one H100.", "r²SCAN single point with a search for lower states in our DFT code, 2 runs (209 atoms): 33 to 34 s each on one H100.", "HSE06 relaxation in our DFT code (210 atoms): 37 s on one H200.", "HSE06 single point with a search for lower states in our DFT code (210 atoms): 66 s on one H200.", "HSE06 relaxation in our DFT code, 6 runs (209 atoms): 27 to 204 s each on one H100.", "HSE06 single point with a search for lower states in our DFT code, 5 runs (209 atoms): 64 to 81 s each on one H100.", "HISS single point with a search for lower states in our DFT code, 5 runs (209 atoms): 83 to 118 s each on one H100.", "HISS single point with a search for lower states in our DFT code (210 atoms): 122 s on one H200.", "TASK single point with a search for lower states in our DFT code, 5 runs (209 atoms): 20 to 40 s each on one H100.", "TASK single point with a search for lower states in our DFT code (210 atoms): 364 s on 32 vCPUs (AMD EPYC)."]}